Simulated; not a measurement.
{"formula": "Sc2Pt2Ga3Sn", "space_group": "Cm", "property": "plasma frequency and Fermi velocity", "method": {"name": "r²SCAN", "program": "The DFT code and BoltzTraP2 26.3.1", "known_error": "In our tests on 28 metals, its plasma frequencies missed the measured ones by 13% in the median and were mostly too high, most of all in the magnets Fe and FeSn, at 1.7 and 2.6 times the measured."}, "notes": ["BoltzTraP2 interpolated the bands from 2880 irreducible k-points. The sums over the Fermi surface are at 300 K, without spin–orbit coupling. The plasma frequency is Drude's, unscreened. All electrons are taken to have one mean free path λ, which isn't calculated. Correlations that make electrons heavier are left out.", "The remaining notes are on the crystal's structure and ground state.", "r²SCAN puts grey tin, the reference for Sn, about 0.1 eV per atom too far below white tin, the metal (against the real difference in Mehl et al., arXiv:2010.07168). So a metal's formation energy can be about 0.1 eV too high for each Sn atom, as our fit to measured intermetallics also finds, with a wide scatter. That changes its energy above the hull only where elemental Sn is a competing phase."], "values": {"plasma_frequency_eV": 3.63, "rms_fermi_velocity_1e5_m_per_s": 5.9, "resistivity_times_mean_free_path_1e-16_ohm_m2": 23.8, "lowest_plasma_frequency_eV": 2.79, "highest_plasma_frequency_eV": 4.3, "resistivity_times_mean_free_path_along_best_axis_1e-16_ohm_m2": 17.4, "resistivity_times_mean_free_path_along_worst_axis_1e-16_ohm_m2": 36.9}, "structure": {"cell": {"a": 9.916, "b": 4.266, "c": 6.73, "beta": 90.77}, "sites": [["Sc", "2a", 0, 0, 0], ["Sc", "2a", 0.164, 0, 0.5336], ["Pt", "2a", 0.28, 0, 0.0162], ["Pt", "2a", 0.8722, 0, 0.5379], ["Ga", "2a", 0.4499, 0, 0.7324], ["Ga", "2a", 0.7058, 0, 0.8251], ["Ga", "2a", 0.7228, 0, 0.2234], ["Sn", "2a", 0.4584, 0, 0.3185]], "relaxed_in": "r²SCAN", "starting_structure": "a calculated one from the Open Quantum Materials Database"}, "ground_state": {"method": "r²SCAN", "program": "dft", "energy_above_hull_meV_per_atom": 39, "magnetic_order": "none"}, "notes_on_the_results": {"notes": ["The plasma frequency is 4.30 eV along b, 3.64 at 6° from a and 2.79 at 6° from the normal to the ab plane, with a root mean square of 3.63. On their own k-mesh, these sums have 0.26 states per eV and atom at the Fermi level.", "The resistivity times λ is 17.4 × 10⁻¹⁶ Ω m² along b, 24.1 at 11° from a and 36.9 at 11° from the normal to the ab plane, with a harmonic mean of 23.8."]}, "run_times": {"this_property": ["r²SCAN single point with band energies, 8 runs (8 atoms, 288 k-points): from 16 s (bands at 164 k-points) to 44 s (bands at 1,440 k-points) on 16 vCPUs (AMD EPYC), summing to 3.8 min.", "BoltzTraP2, band interpolation and Boltzmann transport, 4 runs (8 atoms, 6 bands): from 5 s (164 irreducible k-points) to 45 s (2,880 irreducible k-points) on 4 vCPUs (AMD EPYC), summing to 65 s.", "Together these used 64 vCPU-minutes."]}}